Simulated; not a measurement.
{"conductor": "Au (fcc)", "boundary": "Σ13 (431)[-111] symmetric tilt boundary", "disorientation_deg": 27.8, "series": ["The resistance of grain boundaries in Au (fcc): symmetric tilt about [-111]", "The resistance of the Σ13 (431)[-111] symmetric tilt boundary in cubic conductors"], "method": "Landauer transmission at zero bias between two semi-infinite perfect crystals, from plane-wave PAW DFT in our DFT code, in r²SCAN, PBEsol, LAK (the meta-GGA of Lebeda, Aschebrock and Kümmel) and PBEsol+SOC (with spin–orbit coupling), all on one structure. The junction's potential comes from a slab of 120 atoms, with about 15 Å or more of each crystal, k-points that span 38 Å or more, a Gaussian smearing of 0.1 eV and no search for lower electronic states. Each crystal's potential comes from a bulk run of its own. The plane waves fade out smoothly around 420 eV in r²SCAN, 330 eV in PBEsol, 570 eV in LAK and 330 eV in PBEsol+SOC. The conductance per area, G, is averaged over the electrons' energies at 300 K, with the atoms at rest, and is summed over 1,881 inequivalent k-points in r²SCAN, which the program refined. With G₁ and G₂ the perfect crystals' ballistic conductances, the specific resistance is 1/G − (1/G₁ + 1/G₂)/2, a formula that takes the arriving electrons' directions to be randomised. 1 fΩ m² is 10⁻¹⁵ Ω m². In r²SCAN, PBEsol, LAK and PBEsol+SOC we left out the program's second self-consistent run, at 300 K and on refined k-points.", "structure_found_by": "The clean boundary is flat, ordered and at 0 K. 1,154 trials on interatomic potentials, ranked by the learned potential PET-MAD, proposed its forms. r²SCAN relaxed the best in a periodic bicrystal, whose boundaries are about 13 Å apart, and this is the lowest that ended soundly, or the simplest that ties with it. It was then set between two perfect crystals at r²SCAN's lattice, which were held at the offset of that bicrystal's grains, and r²SCAN relaxed the 19 Å between them again, in a slab with about 7 Å or more of each.", "tests": "On 15 ordered grain boundaries in 11 conductors, 25 Å of each crystal in the slab changed the resistance by at most 0.5%. Relaxing a region about 10 Å thicker around each of those boundaries changed its resistance by at most 2%. As a second code, SIESTA with TBtrans repeated 200 of our smaller ordered boundaries in PBEsol, on the same structures and by the same formula. Of those, 95 had a guest, and 183 were drawn at random. It gave no result on 2 more. Our DFT code's whole resistance differed from SIESTA's by a median 1.3%, and by at most 20%.", "lab_check": "This method missed its lab check. As a share of what measured polycrystals show for each boundary crossed, which is itself uncertain by up to twofold, the median resistance of clean coincidence boundaries was about 90% in Al, 20% in Cu and 20% in Ni. Against less certain measurements it was about 50% in Au and 80% in Mo. Aluminium's coherent twin resisted 9 times as much as in its one measurement, in each of two programs. Earlier studies by this method missed too, as real boundaries in bulk metals resisted more than the calculated ones.", "results": {"r²SCAN": {"specific_resistance_fOhm_m2": 0.163, "conductance_per_fOhm_m2": 0.7771, "perfect_crystal's_ballistic_conductance_per_fOhm_m2": 0.89, "percent_of_channels_reflected": 12.6, "program's_estimate_of_the_k_sum's_error_in_the_conductance_percent": 0.2}, "PBEsol": {"specific_resistance_fOhm_m2": 0.175, "conductance_per_fOhm_m2": 0.7676, "perfect_crystal's_ballistic_conductance_per_fOhm_m2": 0.887, "percent_of_channels_reflected": 13.4, "program's_estimate_of_the_k_sum's_error_in_the_conductance_percent": 0.3}, "LAK": {"specific_resistance_fOhm_m2": 0.152, "conductance_per_fOhm_m2": 0.7853, "perfect_crystal's_ballistic_conductance_per_fOhm_m2": 0.891, "percent_of_channels_reflected": 11.9, "program's_estimate_of_the_k_sum's_error_in_the_conductance_percent": 0.2}, "PBEsol+SOC": {"specific_resistance_fOhm_m2": 0.199, "conductance_per_fOhm_m2": 0.7527, "perfect_crystal's_ballistic_conductance_per_fOhm_m2": 0.885, "percent_of_channels_reflected": 14.9, "program's_estimate_of_the_k_sum's_error_in_the_conductance_percent": 0.3}}, "range_across_methods_as_percent_of_their_mean": 27.4, "resistivity_that_one_such_boundary_across_a_line_every_10_nm_would_add_uOhm_cm": {"r²SCAN": 1.63, "PBEsol": 1.75, "LAK": 1.52, "PBEsol+SOC": 1.99}, "copper_calculated_likewise": {"boundary": "Σ13 (431)[-111] symmetric tilt boundary", "specific_resistance_fOhm_m2": {"r²SCAN": 0.142, "PBEsol": 0.141, "LAK": 0.147}, "this_boundary's_over_that": {"r²SCAN": 1.1, "PBEsol": 1.2, "LAK": 1.0}}, "the_boundary": {"about": "In r²SCAN, for the clean boundary in the periodic bicrystal. A bond joins atoms within 3.52 Å. An atom is disturbed if its neighbours lie, as a root mean square, over a tenth of the shortest bond from their places in either grain. The grains are distorted even in their middles, so the bicrystal's two boundaries interact. ", "lattice_constants_A": [4.124, 4.124, 4.124], "energy_J_m2": 0.41, "excess_volume_A3_per_A2": 0.32, "repeat's_area_A2": 43.4, "the_boundary's_plane_is": "a mirror", "disturbed_atoms_per_nm2": 32.3, "net_bonds_missing_per_nm2": 18.4, "shortest_distances_A": {"bicrystal": {"Au–Au": 2.67}, "bulk": {"Au–Au": 2.92}}}, "its_electrons": {"method": "r²SCAN", "percent_reflected_at_0.15_eV_below_the_Fermi_level_at_it_and_0.15_eV_above": [12, 13, 14], "least_and_most_Bader_charge_e": {"between_the_crystals": {"Au": [-0.04, 0.02]}, "in_the_lower_crystal": {"Au": 0.0}}}, "structure": {"repeat_in_the_plane_A": [[7.1438, 0.0, 0.0], [2.3813, 6.0711, 0.0]], "lower_crystal": {"fills_the_heights_below_A": 3.396, "vectors_A": [[2.3813, 6.0711, 0.0], [-7.1438, 0.0, 0.0], [-2.3813, 1.6345, 0.4044]], "atoms_A": [["Au", 1.191, 3.036, 6.429]]}, "atoms_between_A": [["Au", 8.338, 3.734, 3.593], ["Au", 5.948, 5.373, 3.995], ["Au", 1.179, 0.932, 4.412], ["Au", 5.952, 2.573, 4.791], ["Au", 3.569, 4.206, 5.224], ["Au", 8.321, 5.826, 5.621], ["Au", 3.55, 1.405, 6.009], ["Au", 1.2, 3.036, 6.436], ["Au", 5.942, 4.676, 6.823], ["Au", 1.152, 0.235, 7.257], ["Au", 5.955, 1.894, 7.566], ["Au", 3.582, 3.504, 8.082], ["Au", 8.321, 5.086, 8.47], ["Au", 3.532, 0.716, 8.789], ["Au", 1.245, 2.327, 9.349], ["Au", 5.963, 3.982, 9.691], ["Au", 3.513, 5.631, 10.095], ["Au", 5.952, 1.238, 10.259], ["Au", 3.666, 2.861, 11.027], ["Au", 8.321, 4.31, 11.372], ["Au", 3.592, 0.083, 11.505], ["Au", 6.154, 0.68, 12.858], ["Au", 3.653, 5.065, 12.858], ["Au", 5.993, 3.435, 12.858], ["Au", 1.621, 1.882, 12.858], ["Au", 3.592, 0.083, 14.211], ["Au", 8.321, 4.31, 14.345], ["Au", 3.666, 2.861, 14.69], ["Au", 5.952, 1.238, 15.457], ["Au", 3.513, 5.631, 15.622], ["Au", 5.963, 3.982, 16.026], ["Au", 1.245, 2.327, 16.367], ["Au", 3.532, 0.716, 16.928], ["Au", 8.321, 5.086, 17.247], ["Au", 3.582, 3.504, 17.635], ["Au", 5.955, 1.894, 18.15], ["Au", 1.152, 0.235, 18.46], ["Au", 5.942, 4.676, 18.894], ["Au", 1.2, 3.036, 19.281], ["Au", 3.55, 1.405, 19.708], ["Au", 8.321, 5.826, 20.095], ["Au", 3.569, 4.206, 20.493], ["Au", 5.952, 2.573, 20.925], ["Au", 1.179, 0.932, 21.305], ["Au", 5.948, 5.373, 21.722], ["Au", 8.338, 3.734, 22.124]], "upper_crystal": {"fills_the_heights_above_A": 22.321, "vectors_A": [[-2.3813, -6.0711, 0.0], [7.1438, 0.0, 0.0], [2.3813, -1.6345, 0.4044]], "atoms_A": [["Au", 1.191, 3.036, 19.288]]}}, "run_times": ["r²SCAN relaxation between two leads, in our DFT code (80 atoms): 125 s on 32 vCPUs (Intel Xeon).", "r²SCAN transmission in our DFT code (120 atoms): 2,884 s on 32 vCPUs (AMD EPYC).", "PBEsol transmission in our DFT code (120 atoms): 2,502 s on 32 vCPUs (Intel Xeon).", "LAK transmission in our DFT code (120 atoms): 4,828 s on 32 vCPUs (Intel Xeon).", "PBEsol+SOC transmission in our DFT code (120 atoms): 791 s on one H100."]}